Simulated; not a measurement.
{"formula": "SnTa3S8", "space_group": "P6_3mc", "property": "Mössbauer parameters", "of": {"nucleus": "119Sn"}, "method": {"name": "r²SCAN", "program": "dft", "known_error": "In our tests its isomer shifts missed 27 measured ones by 0.12 mm/s on average, and its splittings were typically a quarter off, and too large for tin(II)."}, "notes": ["The parameters are for atoms at rest. Velocities are for the γ ray of 23.87 keV. The splitting has the sign of eQVzz, for the excited level's tabulated quadrupole moment Q of −132 mb (Stone, IAEA, INDC(NDS)-0833, 2021).", "The isomer shift is against CaSnO₃ or SnO₂, from the density at the nucleus by a straight line that is fitted to the measured shifts of 27 sites. How well it ranks similar crystals hasn't been tested.", "Spin–orbit coupling is left out, which can move the gradients at and beside Sn and Ta. In our tests it moved some heavy elements' by next to nothing, and Bi's in Bi₂Se₃ by over half."], "structure": {"cell": {"a": 6.99, "c": 12.741}, "sites": [["Sn", "2b", "1/3", "2/3", 0], ["Ta", "6c", 0.1651, 0.8349, 0.2479], ["S", "2a", 0, 0, 0.1307], ["S", "2b", "1/3", "2/3", 0.3607], ["S", "6c", 0.1602, 0.8398, 0.856], ["S", "6c", 0.5011, 0.4989, 0.6344]], "relaxed_in": "r²SCAN", "starting_structure": "a calculated one from the Alexandria database"}, "values": {"sites": {"Sn": {"isomer_shift_mm_per_s": 3.06, "quadrupole_splitting_mm_per_s": 0.25, "Vzz_1e21_V_per_m2": -3.04, "asymmetry": 0, "Vzz_axis": "along c"}}}, "ground_state": {"method": "r²SCAN", "program": "dft", "energy_above_hull_meV_per_atom": 59, "magnetic_order": "none"}, "notes_on_the_results": {"notes": ["By Löwdin's projections, Sn's valence shell holds 1.66 s and 1.73 p electrons, of which the p orbital along the axis of Vzz holds 0.61 electrons, and the two across it 0.56 each on average. These counts move charge from anions to cations, so they compare only between sites with like neighbours, and to about 0.03 electron. In our tests an imbalance of under 0.2 electron followed the gradient poorly. In a few test crystals an s electron was worth about +3.6 mm/s of shift, and a p electron −0.4."]}, "run_times": {"this_property": ["r²SCAN single point with electric field gradients, 2 runs (24 atoms): 34 s (196 k-points) and 41 s (405 k-points) on 16 vCPUs (Intel Xeon).", "r²SCAN single point (24 atoms, 196 k-points): 24 s on 16 vCPUs (AMD EPYC).", "Together these used 26 vCPU-minutes."]}}